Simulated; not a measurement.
{"formula": "CeFeCl6", "space_group": "C2/m", "property": "effective masses", "method": {"name": "r²SCAN+U+rVV10 without spin–orbit coupling or phonons, as the bare bands' conductivity masses, averaged over each edge's carriers at 300 K", "program": "The DFT code and BoltzTraP2 26.3.1"}, "notes": ["A carrier's mass is the harmonic mean over directions.", "The distance to the next band is the least at one k-point, among the states within 0.1 eV of the edge.", "The masses are averaged over magnetic domains.", "The moments are held in their order, which a real crystal may have lost at 300 K. Another order, even of nearly the same energy, can halve or double a heavy mass.", "Values are capped at 50 mₑ. A heavier mass is only rough, and the interpolation's noise can make it far too light.", "These masses can depend strongly on the U, and with the same U two codes differed by a quarter in one of our tests. Real carriers in such a crystal may hop as small polarons, which are left out.", "The remaining notes are on the crystal's structure and ground state.", "In our tests on five chlorides and bromides, the gap in r²SCAN with a U was up to 1.5 eV too narrow.", "r²SCAN+U+rVV10 can choose the wrong magnetic order, or give one to a crystal that really has none."], "caution": "Some of these results are doubtful; see the notes after them.", "values": {"electron_mass_mₑ": "over 50", "electron_masses_by_direction_mₑ": {"along b": "over 50", "at 2° from a": "over 50", "at 2° from the normal to the ab plane": "over 50"}, "electron_mass_within_layers_mₑ": "over 50", "electron_density_of_states_mass_mₑ": 32, "effective_density_of_conduction_states_at_300_K_per_cm3": 4.5e+21, "distance_to_the_next_conduction_band_of_its_spin_eV": 0.11, "hole_mass_mₑ": "over 50", "hole_masses_by_direction_mₑ": {"at 3° from [101]": 46, "along b": "over 50", "at 3° from [10−1]": "over 50"}, "hole_mass_within_layers_mₑ": "over 50", "hole_density_of_states_mass_mₑ": 24, "effective_density_of_valence_states_at_300_K_per_cm3": 2.9e+21, "distance_to_the_next_valence_band_of_its_spin_eV": 0.39}, "structure": {"cell": {"a": 6.3, "b": 10.965, "c": 6.291, "beta": 107.92}, "sites": [["Ce", "2a", 0, 0, 0], ["Fe", "2d", 0, 0.5, 0.5], ["Cl", "4i", 0.255, 0, 0.7381], ["Cl", "8j", 0.233, 0.3391, 0.7393]], "relaxed_in": "r²SCAN+U+rVV10 (U = 2.5 eV on Fe)", "starting_structure": "a calculated one from the Alexandria database"}, "ground_state": {"method": "r²SCAN+U+rVV10", "program": "dft", "energy_above_hull_meV_per_atom": 75, "magnetic_order": "antiferromagnetic"}, "notes_on_the_results": {"notes": ["Electrons: 5500 mₑ along b, 13000 at 2° from a and 43000 at 2° from the normal to the ab plane, with a harmonic mean of 11000. Within the layers the mass runs from 12000 mₑ at 2° from a to 44000 at 2° from the normal to the ab plane, with a harmonic mean of 19000. Their density-of-states mass, with all bands and valleys, is 31.9 mₑ. At the edge's own wavevector, the next band of its spin lies 0.11 eV higher. Among the states within 0.1 eV of the edge, that vertical distance is no smaller.", "Holes: 45.8 mₑ at 3° from [101], 170 along b and 680 at 3° from [10−1], with a harmonic mean of 100. Within the layers the mass runs from 45.8 mₑ at 3° from [101] to 680 at 3° from [10−1], with a harmonic mean of 86, or 47.8 with the heavier counted as 50. Their density-of-states mass, with all bands and valleys, is 23.8 mₑ. At the edge's own wavevector, the next band of its spin lies 0.68 eV lower. Among the states within 0.1 eV of the edge, that vertical distance falls to about 0.39 eV.", "HSE06 puts a band edge in another valley, so the masses may differ from these.", "The gap of these bands, 0.78 eV, is well under HSE06's, 1.60, but HSE06 can overstate the gaps of such compounds, so either may be the nearer.", "The conduction band may be cerium's 4f, which r²SCAN misplaces.", "The magnetic cell is twice as large as the crystal's primitive cell. That folds the bands, so the next band can be the same one, brought from another wavevector."], "on_the_method": {"known_error": "We have no test on magnets or on bands as narrow as its electrons' and holes', whose masses depend strongly on the functional and the U, and whose real carriers often hop as small polarons."}}, "run_times": {"this_property": ["r²SCAN+U+rVV10 single point with band energies, 5 runs (16 atoms, 96 k-points, spin-polarised): from 37 s (bands at 40 k-points) to 3.0 min (bands at 320 k-points) on 16 vCPUs, summing to 7.4 min.", "BoltzTraP2, band interpolation and Boltzmann transport (16 atoms, 30 bands, 71 irreducible k-points): 6 s on 4 vCPUs (Intel Xeon).", "Together these used 2.0 vCPU-hours."]}}